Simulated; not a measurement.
{"property": "XPS core-level shifts at a defect", "host": "hexagonal La₂O₃", "formula": "La2O3", "space_group": "P-3m1", "defect": "Si on a site of La", "symbol": "Si_La(-1)", "charge": -1, "series": ["Core-level shifts of Si in hexagonal La₂O₃", "Core-level shifts of the host's atoms around a guest on a site of La in hexagonal La₂O₃"], "method": "Every value is calculated by DFT, and not measured, in the plane-wave PAW program VASP 6.6.1. The cell has 120 sites, on a lattice from r²SCAN in our DFT code, with one mean-value k-point, a cutoff of 410 eV and the PAW files La, O and Si_GW. The start is the lowest state of this charge in an earlier search of many sites, shapes and spins, in r²SCAN and HSE06. Its relaxation is in the meta-GGA r²SCAN, as a closed shell. That state's bonds, charges and core levels are used to choose at most three atoms, within 5.5 Å of the defect. On that structure, r²SCAN, the screened hybrid HSE06 and the GGA PBEsol give each one's binding energy as the difference of two total energies (ΔSCF), without and with a whole core hole. Its electron leaves the cell, the valence electrons relax, and the atoms and the other core electrons are held. The hole has no spin, and there is no spin–orbit coupling. Such an energy holds a constant of the PAW file, so only its shift is given, from a reference in the same supercell. Our own code aligns each cell with the perfect one by its far atoms' core levels, and takes out the potential of a charged defect's images, as Kumagai and Oba's point charges (Phys. Rev. B 89, 195205) in the crystal's calculated static permittivity. Bader charges are from critic2, with the smooth valence density summed in the whole density's basins, so they can differ from all-electron ones. The warm-ups start from neutral atoms' density, which in a charged cell draws a harmless warning from VASP's mixer (BRMIX).", "definitions": "A positive shift is to a higher binding energy. It's that between two peaks of one sample, with one Fermi level, in the limit of few defects. A defect that moves the Fermi level also moves all the peaks together, which isn't counted. A charged defect's own potential is counted, with no screening by free carriers or by a nearby defect of the other sign. The initial-state part is from the Kohn–Sham core level in the ground state, and the screening part is the rest, which is negative where the electrons screen the hole better than at the reference. The final state is the one that an SCF with a closed shell reached, and there are no satellites, widths or intensities. Few atoms lie beside a dilute defect, so a shift doesn't show that its peak could be seen. A small v is a vacancy.", "lab_check": "This method missed its lab check, whose mark was a mean miss of 25%. On 36 shifts of a host's atom with one or two known bonds changed, r²SCAN's mean miss was 0.63 eV, or 56% of the measured shifts' mean size (59% in HSE06 and 52% in PBEsol). Of the 34 that were measured at 0.3 eV or more, it gave 33 the right sign and 1 almost no shift, but it gave the smaller shift of Si–H in silicon the wrong sign. All are lines of O, C, Si, Ge or As, so no metal's line was checked, and none was measured at a lone defect in a bulk crystal. They are of the same bond at a surface, at an interface or in a film, where its strain, screening and charge differ. Our shift was too large in 13 of the 14 where our defect was charged (mostly O–H), and too small in 15 of the 22 where it was neutral. On 6 shifts between two forms of a guest, mostly in heavily doped or implanted samples, r²SCAN's mean miss was 2.55 eV (89%), with every sign right. Most of that miss is from two shifts in SiO₂ between forms of opposite charge, which it made about 2.5 times too large.", "known_error": "In our tests in r²SCAN, a cell about twice as large moved 35 shifts at 16 charged defects by a mean 0.02 eV (1.5% of their mean size) and at most 0.08, and 12 shifts at 6 neutral ones by a mean 0.04 eV (6%) and at most 0.15, at a deep defect in silicon. A cutoff of 600 eV with harder PAW files for the light elements moved 20 shifts by a mean 0.01 eV (0.7%). Like atoms' core levels in the perfect cells differ by up to 0.04 eV, and mostly by under 0.01, so a shift of under 0.1 eV means little. Searching 61 defects again, with three times the random moves, found a lower state at 7 of their 183 stable charges (4%).", "notes": ["In our tests on a few gas molecules, the frozen core of this PAW file for Si made Si 2p shifts about 10% larger than all-electron ΔSCF's in PySCF with bonds to F or Cl, and about 20% with bonds to O."], "lines": [{"line": "Si 2p", "atom": "Si1", "which": "the defect's own Si", "neighbours_in_r²SCAN": "3 O at 1.72 to 1.82 Å", "Bader_charge_in_r²SCAN_e": 1.77, "against": "the line of Si_La(+1) in the same crystal", "shift_eV": {"r²SCAN": -1.69, "HSE06": -1.65, "PBEsol": -1.43}, "agreement_between_methods": "The three methods agree on the sign. They span 0.26 eV, or 16% of their mean size.", "parts_in_r²SCAN_eV": {"initial_state": -1.09, "screening": -0.6}, "alignment_and_images_included_in_r²SCAN_eV": -0.17, "reference_sites_in_r²SCAN": [{"neighbours": "4 O at 1.65 to 1.68 Å", "Bader_charge_e": 3.15}]}, {"line": "O 1s", "atom": "O3", "which": "the O whose bonds the defect changes most, or one of several such, which is on or near a site of its own, 1.7 Å from the nearest part of the defect", "neighbours_in_r²SCAN": "1 Si at 1.73 Å and 3 La at 2.51 to 2.75 Å", "Bader_charge_in_r²SCAN_e": -1.55, "against": "the line of O on the same kind of site in the perfect crystal", "shift_eV": {"r²SCAN": 0.6, "HSE06": 0.58, "PBEsol": 0.51}, "shift_from_the_mean_line_of_all_its_sites_eV": {"r²SCAN": 0.73, "HSE06": 0.71, "PBEsol": 0.64}, "agreement_between_methods": "The three methods agree on the sign. They span 0.09 eV, or 16% of their mean size.", "parts_in_r²SCAN_eV": {"initial_state": 0.38, "screening": 0.22}, "alignment_and_images_included_in_r²SCAN_eV": -0.2, "reference_sites_in_r²SCAN": [{"share": 0.33, "neighbours": "6 La at 2.73 Å", "Bader_charge_e": -1.44, "shift_from_the_mean_eV": -0.26}, {"is_this_atom's": true, "share": 0.67, "neighbours": "4 La at 2.37 to 2.45 Å", "Bader_charge_e": -1.36, "shift_from_the_mean_eV": 0.13}]}, {"line": "O 1s", "atom": "O4", "which": "of the O at and around the defect, the one with the largest initial-state shift, which is on or near a site of its own, 1.8 Å from the nearest part of the defect", "neighbours_in_r²SCAN": "1 Si at 1.82 Å and 5 La at 2.59 to 2.97 Å", "Bader_charge_in_r²SCAN_e": -1.55, "against": "the line of O on the same kind of site in the perfect crystal", "shift_eV": {"r²SCAN": 0.91, "HSE06": 0.89, "PBEsol": 0.84}, "shift_from_the_mean_line_of_all_its_sites_eV": {"r²SCAN": 0.65, "HSE06": 0.63, "PBEsol": 0.59}, "agreement_between_methods": "The three methods agree on the sign. They span 0.07 eV, or 8% of their mean size.", "parts_in_r²SCAN_eV": {"initial_state": 0.59, "screening": 0.32}, "alignment_and_images_included_in_r²SCAN_eV": -0.2, "reference_sites_in_r²SCAN": [{"is_this_atom's": true, "share": 0.33, "neighbours": "6 La at 2.73 Å", "Bader_charge_e": -1.44, "shift_from_the_mean_eV": -0.26}, {"share": 0.67, "neighbours": "4 La at 2.37 to 2.45 Å", "Bader_charge_e": -1.36, "shift_from_the_mean_eV": 0.13}]}], "structure_in_r²SCAN": {"shape": "One Si lies 0.93 Å from a 7-fold site of La, with 3 O at 1.72 to 1.82 Å. Of the host's other atoms, these have drawn together: O–La from 3.68 to 2.63 Å.", "largest_force_eV_per_Å": 0.03, "nearest_and_most_shifted_atoms": {"columns": "atom, x, y and z (Å from the defect's middle), Bader charge (e), and initial-state shift (eV; La 3d, O 1s and Si 2p) from its own site in the perfect crystal, or for one of the defect's own atoms from its reference", "rows": ["Si1 0.000 0.000 0.000 +1.77 -1.09", "O2 0.463 -1.345 -0.975 -1.55 +0.34", "O3 -0.937 1.086 -0.960 -1.55 +0.38", "O4 -1.348 -0.789 0.936 -1.55 +0.59", "La5 0.848 -1.765 2.613 +2.06 +0.01", "La6 -3.265 0.372 -0.359 +2.08 -0.12", "La7 -1.289 -3.033 -0.376 +2.09 -0.11", "La8 -1.149 1.633 2.651 +2.06 +0.02", "O9 3.054 -0.976 1.239 -1.40 -0.41", "O10 0.699 3.165 1.229 -1.40 -0.41", "O11 2.861 1.651 -1.129 -1.33 -0.48", "O12 0.769 0.495 3.383 -1.36 -0.14", "O13 0.793 0.454 -3.775 -1.36 -0.38", "O14 -3.266 -1.897 -1.044 -1.36 -0.10", "La15 -1.132 3.757 -0.323 +2.10 +0.09", "La16 2.699 -2.895 -0.313 +2.10 +0.03", "La17 2.691 1.580 2.576 +2.10 +0.20"]}, "references": {"Si_La(+1)": "One Si lies 0.91 Å from a 7-fold site of La, with 4 O at 1.65 to 1.68 Å."}, "primitive_cell_Å": ["3.9352 0.0000 0.0000", "-1.9676 3.4080 0.0000", "0.0000 0.0000 6.1270"], "supercell_matrix": [[2, 4, 0], [2, -2, 0], [-1, -2, -2]], "nearest_image_Å": 13.6}, "run_times": ["r²SCAN relaxation in VASP, with core levels and a triplet's single point, 2 runs (120 atoms): 2,016 to 2,745 s each on 16 vCPUs (AMD EPYC, Intel Xeon).", "r²SCAN relaxation of the perfect cell in VASP, with core levels (120 atoms): 1,021 s on 16 vCPUs (AMD EPYC).", "r²SCAN single point in VASP, and its Bader charges in critic2, 3 runs (120 atoms): 353 to 852 s each on 16 vCPUs (AMD EPYC).", "r²SCAN single points without a core hole and with each, in VASP, from a semilocal warm-up, 3 runs (120 atoms): 1,873 to 3,739 s each on 16 vCPUs (AMD EPYC).", "HSE06 single point without a core hole, in VASP, from a semilocal warm-up, 3 runs (120 atoms): 1,589 to 1,904 s each on 16 vCPUs (AMD EPYC, Intel Xeon).", "HSE06 single point with a core hole, in VASP, from a semilocal warm-up, 6 runs (120 atoms): 1,027 to 2,010 s each on 16 vCPUs (AMD EPYC, Intel Xeon).", "PBEsol single points without a core hole and with each, in VASP, from a semilocal warm-up, 3 runs (120 atoms): 431 to 1,007 s each on 16 vCPUs (AMD EPYC).", "PBEsol single point without a core hole, in VASP, from a semilocal warm-up (120 atoms): 292 s on 16 vCPUs (AMD EPYC)."]}